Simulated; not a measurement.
{"material": "AlN with Li on 16.7% of the cation sites and V on 16.7% of the cation sites, stress-free", "wanted": "its permittivity, stiffness and piezoelectric constants", "series": ["AlN with 8 Li on cation sites and 8 X on cation sites, in a cell of 48 formula units, stress-free: the element X changes", "AlN with n Li on cation sites and n V on cation sites, in a cell of 48 formula units, stress-free: the number n changes"], "method": "Plane-wave PAW DFT in our DFT code, at 0 K, in a neutral periodic cell of 48 formula units, Al32Li8V8N48, with a smooth cutoff centred at 570 eV (510 in HSE06). Structures were searched with the learned potential PET-MAD, and relaxed on the forces of r²SCAN+rVV10. The cations are in one fixed quasi-random arrangement. The cell's a and c are relaxed, and it keeps its hexagonal shape. Values in r²SCAN, PBEsol, LDA and HSE06 are each relaxed again in that functional, on its own lattice. Gaps are between the last filled and the first empty level on four k-points that include Γ, after a search for lower electronic states. Optical permittivities and Born charges are by perturbation theory, on k-points that our DFT code refines. The ions' harmonic response, the stiffness and the Berry phases are by finite differences on the k-point (¼, ¼, ¼), and in HSE06 on those four points.", "definitions": "Permittivities are relative and at fixed strain, stiffnesses are at fixed field, and piezoelectric constants are the proper ones. All are those of one domain, with no part from moving walls, hopping defects or a change of phase. Axis 3 is c, from a cation to the anion that it bonds along c, and the tensors are averaged about it. d33f = e33/C33 and e31f = e31 − e33·C13/C33 are a clamped film's, kt² = e33²/(e33² + ε₀·ε33·C33), and the sound speed is the longitudinal one at open circuit. The effective polar frequency is that at which one vibration with all the Born charges' strength would give the ions' part of the permittivity. The shifts are means along axis 3, for a field or a strain along it, and linearity is tested only there. Coordinations are Hoppe's effective ones.", "known_errors": ["Mean errors of r²SCAN+rVV10 against measurements at room temperature, with marks that were set beforehand: undoped wurtzites' stiffness, 5% on 15 values (mark 10%); undoped wurtzites' piezoelectric constants, 17% on 6 values (mark 20%); undoped wurtzites' static permittivity, 8% on 5 values (mark 15%); AlScN's stiffness, 5% on 14 values (mark 10%) and 8% on 6 changes with doping (mark 50%); AlScN's piezoelectric constants e, 10% on 11 values (mark 20%) and 22% on 2 changes with doping (mark 50%); AlScN's piezoelectric constants d, 13% on 7 values (mark 30%); d33 in wurtzite alloys other than AlScN, 57% on 4 values (mark 30%), which misses; their gain in d33, 37% on 6 changes with doping (mark 50%); AlN alloys' coupling, 36% on 7 values (mark 30%) and 65% on 2 changes with doping (mark 50%), which misses; AlN alloys' sound speed, 6% on 5 values (mark 7%) and 20% on 3 changes with doping (mark 50%); AlN alloys' static permittivity, 19% on 8 values (mark 20%); wurtzites' optical permittivity, 12% on 11 values (mark 10%) and 37% on 5 changes with doping (mark 50%), which misses.", "For AlN and its alloys alone, the sizes were off by these amounts: static permittivity −35 to +15% (9 values); constants e −13 to +24% (14 values); constants d −22 to +28% (9 values); coupling −4 to +94% (7 values); stiffness −16 to +14% (19 values); optical permittivity −6 to −3% (3 values).", "Most alloys' measured values are films' or resonators', and laboratories differ by up to about half, so that error may not all be the method's. Strained films, GaN's piezoelectric constants and hosts other than AlN, GaN and ZnO weren't checked against measurements.", "Against denser k-meshes, in three alloys, the semilocal permittivities, stiffnesses and e33 moved by 0.2% at most, and the shears' e by under 2%.", "In 8 polar cells VASP, along our DFT code's patterns of shifts, differed on average by 12.6% in the ions' part of ε33, 1.2% in e33 and 0.3% in C33.", "In 12 nitride alloys, the standard deviation between two or three quasi-random arrangements was 0 to 8% in e33, 1 to 12% in d33f and 0 to 5% in ε33."], "phases": {"wurtzite": {"gap_eV": {"PBEsol": 0.02, "LDA": 0.02}, "lattice_constants_A": {"PBEsol": [3.161, 4.928], "LDA": [3.153, 4.77]}, "no_value": {"PBEsol": "Its gap is under 0.3 eV, so no response was calculated.", "LDA": "Its gap is under 0.3 eV, so no response was calculated."}}}, "run_times": ["one phase's search with PET-MAD, and its r²SCAN+rVV10 relaxations in our DFT code, 2 runs (96 atoms): 317 to 507 s each on 8 vCPUs (AMD EPYC, Intel Xeon).", "r²SCAN+rVV10 relaxations and responses to fields and strains, for 1 phase, in our DFT code (96 atoms): 391 s on 16 vCPUs (AMD EPYC).", "the phases relaxed again in r²SCAN, in our DFT code, with steps from PET-MAD (96 atoms): 63 s on 8 vCPUs (Intel Xeon).", "r²SCAN relaxations and responses to fields and strains, for 1 phase, in our DFT code (96 atoms): 56 s on 16 vCPUs (AMD EPYC).", "the phases relaxed again in PBEsol, in our DFT code, with steps from PET-MAD (96 atoms): 131 s on 8 vCPUs (Intel Xeon).", "PBEsol relaxations and responses to fields and strains, for 1 phase, in our DFT code (96 atoms): 23 s on 16 vCPUs (AMD EPYC).", "the phases relaxed again in LDA, in our DFT code, with steps from PET-MAD (96 atoms): 187 s on 8 vCPUs (Intel Xeon).", "LDA relaxations and responses to fields and strains, for 1 phase, in our DFT code (96 atoms): 68 s on 16 vCPUs (AMD EPYC).", "HSE06 relaxations and responses to fields and strains, for 1 phase, in our DFT code (96 atoms): 10,540 s on 16 vCPUs (Intel Xeon)."]}